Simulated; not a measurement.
{"formula": "CrNi6Rh2", "space_group": "C2/m", "property": "Bader charges", "method": {"name": "r²SCAN, with Bader's analysis of the density", "program": "our DFT code", "known_error": "In our tests on over 100 crystals, our DFT code's and VASP's mean charges of an element differed by 0.01 e in the median, and by about 0.3 e at most, in perchlorates, where our DFT code's match a calculation with all the electrons."}, "notes": ["Sites are numbered by element in the order of the structure's list, and are given only where an element's atoms differ by 0.05 e or more.", "A Bader charge is not an oxidation state: in a salt it's usually smaller, and in an alloy it also counts how the atoms share the space.", "Our own script averages the atoms' charges, and gives any maximum of the density on a bond between two like atoms of a non-metal or metalloid to those atoms.", "Electrons between the atoms, as in an electride, count as an atom's unless the density has a maximum there.", "The remaining notes are on the crystal's structure and ground state.", "r²SCAN puts the magnetic metals Cr, Fe and Co too low in energy beside many of their compounds, so one that has been made can seem unstable, most of all where that element is among its competing phases.", "A non-collinear magnetic order, of which none was calculated, may be lower.", "r²SCAN can give a metal moments that are too large, or that the real one lacks, and can choose the wrong order."], "caution": "The crystal's structure or ground state is in some doubt; see the notes after the results.", "values": {"mean_charges_e": {"Cr": 0.92, "Ni": 0.0, "Rh": -0.47}, "charges_of_unlike_sites_e": {"Ni1": 0.02, "Ni2": -0.08, "Ni3": 0.08}, "mean_basin_volumes_Å3": {"Cr": 9.6, "Ni": 10.8, "Rh": 14.9}}, "structure": {"cell": {"a": 8.085, "b": 3.581, "c": 7.637, "beta": 108.89}, "sites": [["Cr", "2a", 0, 0, 0], ["Ni", "4i", -0.0003, 0, 0.6616], ["Ni", "4i", 0.3343, 0, 0.1154], ["Ni", "4i", 0.338, 0, 0.4489], ["Rh", "4i", 0.3315, 0, 0.7749]], "relaxed_in": "r²SCAN", "starting_structure": "a calculated one from the Alexandria database"}, "ground_state": {"method": "r²SCAN", "program": "our DFT code", "energy_above_hull_meV_per_atom": 59, "magnetic_order": "ferrimagnetic", "kind_of_order_is_decided_in_this_method": false}, "notes_on_the_results": {"notes": ["The remaining notes are on the crystal's structure and ground state.", "The magnetic order is undecided, since the lowest states are too close to rank with confidence."]}, "run_times": {"this_property": ["Our DFT code, r²SCAN single point with Bader charges (9 atoms, 960 k-points, spin-polarised): 58 s on 16 vCPUs (AMD EPYC)."]}}